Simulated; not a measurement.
{"film": "amorphous In–Ga–Zn oxide (In:Ga:Zn = 1:1:4)", "defect": "one H in an oxygen vacancy", "method": "Plane-wave PAW DFT in VASP 6.6.1, with the potentials In_d, Ga_d_GW, Zn, O and H, at 450 eV, in a periodic amorphous cell of about 72 metal atoms, made self-consistent at the one k-point (¼, ¼, ¼). Each run begins with a rough one in PBEsol, which in a charged cell gives a BRMIX warning, as it starts from neutral atoms. Every run is a single point at a structure that r²SCAN relaxed in our DFT code, in a cell that a learned potential had quenched. A defect's structure is a minimum from a search about one site. It needn't be the lowest there, nor its charge the stable one. The cell has one defect for about 100 O, and a uniform background cancels any charge. Its O are matched to the perfect film's by the least movement, which also names any vacant site, and a distance from the defect is from the nearest of that site and its H. r²SCAN and LAK are meta-GGAs, and HSE06 is a screened hybrid. A quadrupole coupling, as NMR sees it, is C_Q = eQV_zz/h, where V_zz is the largest principal value in size of the electric field gradient at the nucleus, with the atoms at rest and no spin. η is that tensor's asymmetry, from 0 to 1, and near 1 the sign of C_Q means little. Q is 2.85783 for ²H, −25.58 for ¹⁷O, 772 for ¹¹⁵In, 107 for ⁷¹Ga and 122 for ⁶⁷Zn, in mb (Pyykkö, Mol. Phys. 116, 1328, 2018), the last good to 8%. The cores are frozen, so their polarisation is left out. The atoms described are any H, any hydroxyl's O, the nearest metal to any H on metal and, where electrons are trapped, the nearby metal or pair of metals whose spheres gain most s electrons in r²SCAN. Beside an H, those must also match the metals that hold the electrons in our DFT code. If that leaves no O or no metal, the most changed one is added, which is that within 4 Å whose 1s level the defect moves most, up or down. In, Ga and Zn count as bonded to O within 2.65, 2.35 and 2.5 Å, and to H within 2.45, 2.2 and 2.25, and H to O within 1.3.", "film's_making": "The film is modelled by 6 cubic, periodic and stoichiometric cells of 156 atoms, with no surface and no hydrogen of their own. A learned potential cooled each from a melt, at 10 K/ps from 1,900 to 700 K, at no pressure. 2 more of this film's cells were dropped for beginning to crystallise. r²SCAN relaxed the cells to zero pressure, though a cube keeps a shear stress of about 1 GPa, and aged them: it put a vacancy (neutral, and +2) or a proton at each O, or a hydride beside each metal atom, relaxed, undid that and relaxed again, and kept any form that was over 0.04 eV lower with no O–O or metal–metal bond. A wider search can still find lower ones. A sputtered or ALD film isn't made so, and its structure may differ.", "known_errors": "Against PySCF's r²SCAN with all electrons in 11 small molecules, the gradients at In, Ga and Zn were on average 10 to 12% too small with the usual potentials, and 2 to 4% with semicore ones, which free the next s and p shells. With either they were about 4% too small at O, and 3% too large at H. In four cells of amorphous InGaZnO₄, semicore potentials raised In's by 10%, Ga's by 9% and Zn's by 4%. No value here is corrected for that. In five defects' cells with the usual potentials, a cutoff of 600 eV or four k-points moved an element's in r²SCAN by under 1% on average. No larger cell was tried, and no second code has repeated a film.", "lab_check": "Against seven measured couplings of Zn, Ga and O in crystalline oxides and hydroxides, r²SCAN's median miss was 20%, which misses our bar of 15%, LAK's 20% and HSE06's 18%. r²SCAN's were 20 to 26% too small at three Ga, 43% at the one Zn, and up to 17% too large at three O. With semicore potentials, which we tried afterwards, its median miss was 18%. We found none at In or H, or in a film.", "series": "Quadrupole couplings: single H atoms in oxygen vacancies in amorphous In–Ga–Zn oxide (In:Ga:Zn = 1:1:4)", "cell": {"name": "cell 3, site 145, from a later search", "atoms_with_no_defect": "In12 Ga12 Zn48 O84", "side_Å": 12.46, "film's_density_g/cm³": 5.7}, "charge": "−1", "hydrogen_is": "H on metal", "metals_about_the_vacant_site_in_the_perfect_film": "GaZn2", "atoms_within_4_Å_of_the_defect_or_described_below,_by_their_numbers_in_this_cell,_xyz_in_Å": "the vacant site: -1.63 0.52 -1.23; H 155: 0.00 0.00 0.00; Ga 12: -3.13 0.39 -1.37; Zn 68: -1.03 1.22 -2.58; Zn 27: -0.91 1.33 0.37; Zn 46: 0.29 -0.85 1.66; Zn 58: 1.82 -1.40 -0.85; O 153: 0.66 -2.36 0.40; Zn 35: 2.05 1.48 0.41; O 92: -1.35 0.26 2.20; O 89: 0.48 2.65 0.29; O 111: 2.46 0.35 -1.28; O 77: -3.86 -0.43 0.22; O 138: 2.28 -0.05 1.68; O 112: -2.57 2.44 0.80; O 86: -4.23 1.92 -1.60; O 116: -3.98 -0.76 -2.63; O 73: 0.54 2.42 -2.53; O 141: 0.11 0.09 -3.85; Ga 18: -3.39 3.28 -0.65; Zn 63: -3.25 0.25 -4.15; Zn 49: -2.85 -2.39 -2.39; Zn 48: -3.23 0.74 1.74; O 106: -2.01 1.76 -4.39; Zn 42: -0.82 -3.52 -0.05; O 134: -2.59 -2.92 -0.65; Zn 52: 1.84 0.85 -3.14; O 79: 1.60 -2.39 -2.55; O 117: -2.18 4.31 -1.56; O 154: 0.93 -2.02 3.25; Zn 66: 0.23 -1.82 -3.89", "about_this_form": ["A wider search in r²SCAN has since found a lower form at this site and charge.", "In r²SCAN this form's highest filled level lies over the conduction edge or within 0.3 eV of it, so in a larger cell the band may take its electrons.", "Its H is bonded as at charge +1, and metals nearby trap the two further electrons. Except in Ga-rich films with no In, such forms nearly always lie over their site's form at +1 in HSE06, even with the Fermi level at the conduction edge."], "nuclei": [{"nucleus": "²H of atom 155", "is": "an H on metal", "neighbours_(and_how_many_O_each_metal_has)": "Zn at 1.65 Å (3 O), Zn at 1.89 Å (4 O); nearest O at 2.49 and 2.59 Å", "C_Q_MHz": {"r²SCAN": 0.042, "LAK": 0.044, "HSE06": 0.043}, "η": {"r²SCAN": 0.57, "LAK": 0.56, "HSE06": 0.6}}, {"nucleus": "¹⁷O of atom 92", "is": "the most changed O within 4 Å", "neighbours_(and_how_many_O_each_metal_has)": "Zn at 1.97 Å (4 O), Zn at 2.00 Å (4 O), Zn at 2.05 Å (4 O), Zn at 2.16 Å (3 O)", "from_the_defect_Å": 2.59, "in_the_perfect_film": "Zn at 1.97 Å (4 O), Zn at 2.04 Å (4 O), Zn at 2.04 Å (4 O), Zn at 2.07 Å (4 O)", "moved_from_there_Å": 0.2, "in_the_perfect_film_in_r²SCAN": {"C_Q_MHz": 3.31, "η": 0.97}, "C_Q_MHz": {"r²SCAN": 3.29, "LAK": 3.1, "HSE06": 3.38}, "η": {"r²SCAN": 0.81, "LAK": 0.85, "HSE06": 0.8}}, {"nucleus": "⁶⁷Zn of atom 27", "is": "the nearest metal to an H on metal", "neighbours": "O at 1.91, 2.04 and 2.16 Å; H at 1.65 Å; nearest metal Zn at 2.76 Å", "from_the_defect_Å": 1.65, "in_the_perfect_film": "O at 1.87, 1.94, 2.03 and 2.04 Å; nearest metal Zn at 2.75 Å", "moved_from_there_Å": 0.16, "in_the_perfect_film_in_r²SCAN": {"C_Q_MHz": -19.8, "η": 0.99}, "C_Q_MHz": {"r²SCAN": 29.0, "LAK": 29.7, "HSE06": 30.0}, "η": {"r²SCAN": 0.31, "LAK": 0.33, "HSE06": 0.35}}, {"nucleus": "⁷¹Ga of atom 12", "is": "a metal with a share of the trapped electrons", "neighbours": "O at 1.89, 1.91 and 1.94 Å; nearest metal Zn at 2.56 Å", "from_the_defect_Å": 1.51, "in_the_perfect_film": "O at 1.82, 1.84, 1.84 and 1.86 Å; nearest metal Zn at 2.93 Å", "moved_from_there_Å": 0.34, "s_electrons_gained_in_r²SCAN": 0.1, "in_the_perfect_film_in_r²SCAN": {"C_Q_MHz": 6.4, "η": 0.6}, "C_Q_MHz": {"r²SCAN": -16.9, "LAK": -18.5, "HSE06": -18.1}, "η": {"r²SCAN": 0.53, "LAK": 0.47, "HSE06": 0.51}}, {"nucleus": "⁶⁷Zn of atom 68", "is": "a metal with a share of the trapped electrons", "neighbours": "O at 1.98, 2.04 and 2.13 Å; nearest metal Ga at 2.56 Å", "from_the_defect_Å": 1.64, "in_the_perfect_film": "O at 1.90, 1.93, 2.01 and 2.03 Å; nearest metal Zn at 2.84 Å", "moved_from_there_Å": 0.27, "s_electrons_gained_in_r²SCAN": 0.05, "in_the_perfect_film_in_r²SCAN": {"C_Q_MHz": 19.5, "η": 0.63}, "C_Q_MHz": {"r²SCAN": -18.3, "LAK": -19.4, "HSE06": -19.6}, "η": {"r²SCAN": 0.82, "LAK": 0.79, "HSE06": 0.78}}], "other_atoms_within_4_Å": {"columns": "the atom (and its neighbours), its distance from the defect in Å, C_Q in MHz in the perfect film in r²SCAN, the same here in r²SCAN, LAK and HSE06, and η here in r²SCAN", "rows": ["Zn 46 (4 O and 1 H, was 4 O) 1.89 17.5 17.7 18.3 18.4 0.40", "Zn 58 (4 O) 2.45 -21.8 -23.2 -23.7 -24.3 0.88", "O 153 (Zn4) 2.49 2.36 -2.12 -2.04 -2.22 0.94", "Zn 35 (5 O) 2.56 18.2 19.5 20.0 19.7 0.57", "O 89 (GaZn3) 2.71 2.44 2.02 1.90 2.06 0.47", "O 111 (Zn4) 2.79 2.68 2.54 2.34 2.64 0.85", "O 77 (InGaZn2) 2.82 3.61 3.33 3.19 3.42 0.51", "O 138 (GaZn3) 2.84 1.89 1.82 1.74 1.88 0.27", "O 112 (GaZn3) 2.94 -2.65 2.65 2.51 2.80 0.85", "O 86 (Ga2Zn) 2.97 4.86 4.53 4.20 4.75 0.39", "O 116 (InGaZn2) 3.02 1.51 -1.90 -1.84 -2.01 0.67", "O 73 (InGaZn2) 3.16 -2.87 -2.35 -2.23 -2.42 0.66", "O 141 (Zn4) 3.17 1.98 1.37 1.33 1.39 0.20", "Ga 18 (4 O) 3.32 -9.1 -9.5 -9.5 -9.8 0.60", "Zn 63 (4 O) 3.35 -15.2 -15.8 -16.1 -16.5 0.88", "Zn 49 (4 O) 3.37 25.2 25.3 25.9 26.0 0.76", "Zn 48 (4 O) 3.38 -18.6 -19.6 -19.9 -20.5 0.35", "O 106 (Zn4) 3.41 -2.00 1.50 1.51 1.52 0.79", "Zn 42 (4 O) 3.61 21.3 24.5 25.0 24.9 0.43", "O 134 (InZn2) 3.62 3.56 3.50 3.10 3.70 0.87", "Zn 52 (5 O) 3.73 16.6 17.2 17.5 17.5 0.65", "O 79 (Zn4) 3.84 -1.38 -1.32 -1.22 -1.39 0.68", "O 117 (InGaZn) 3.84 5.18 5.23 4.83 5.45 0.38", "O 154 (InZn3) 3.94 2.27 2.28 2.16 -2.48 1.00", "Zn 66 (4 O) 4.00 14.4 13.6 13.9 13.9 0.74"]}, "run_times": ["r²SCAN ground state, with core levels and field gradients, in VASP, 2 runs (156 atoms): 456 to 659 s each on 16 vCPUs (AMD EPYC).", "LAK ground state, with core levels and field gradients, in VASP (156 atoms): 753 s on 16 vCPUs (AMD EPYC).", "HSE06 ground state, with core levels and field gradients, in VASP (156 atoms): 2,412 s on 16 vCPUs (AMD EPYC)."]}